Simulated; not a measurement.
{"material": "amorphous SiO₂/largely crystalline HfO₂ with an oxide layer of 75% In and 25% Ge", "family": "dipole layers between amorphous silica and largely crystalline hafnia", "design": {"dopant": "Ge", "codopant": "In", "share": 75}, "added_cations_1e14_per_cm2": {"Ge": 1.81, "In": 5.44}, "method": "Learned potentials made this structure. NEP89 quenched the two films, and PET-MAD relaxed them, and then, with every mass set to 25 u, melted the middle of the stack at 5000 K, held it at 3200 K for 4.5 ps, cooled it to 1400 K in 9 ps and then to 100 K, and relaxed it. r²SCAN at 500 eV (PAW, Γ point, dipole correction) then relaxed it for up to 12 steps, towards 0.12 eV/Å. Atoms tagged 0 stayed where the potentials put them, and those tagged 2 moved as one body. The undoped stacks' and crystalline oxides' values were calculated beforehand in the DFT code, with the same PAW files. A threshold shift is the vacuum step of a blank, which is the same stack with a layer of HfO₂, less this stack's.", "check_against_measurements": "This method missed its check: for six elements, differences between mean shifts were 0.32 V off, where 0.25 was allowed and predicting no change gives 0.44. That supports a large change's direction, and not its size. The other quantities are unchecked. No measured shift was compared for Ge. No measured shift was compared for In.", "limits": "There is no silicon channel, gate metal or fixed charge, and the layer was put at the interface by hand. The potentials have no explicit long-range electrostatics. PET-MAD's energies favour large dipoles more than r²SCAN's do, so it probably exaggerates differences between layers. The slab's free faces can set its gap. The melt's height is fixed by an assumed volume for each oxide, which the added thickness mostly repeats.", "note": "This is one small glass. Its step scatters from glass to glass by 0.6 to 1.2 V, depending on the layer, so only the mean of many is a prediction. A state's shares are as the DFT code divides it among the atoms, and another division would give other shares.", "zero_of_the_shifts": "The blank only adds HfO₂ to HfO₂, which should shift nothing, yet its vacuum step lies 0.26 ± 0.05 V from that of the stack with no layer, for an unknown cause. So the zero of these shifts is unsure by about that much, and those from the blank were mostly more negative than the measured ones. This layer's mean shift is negative from the blank and positive from the stack with no layer, so the calculation doesn't show which way it moves a threshold.", "threshold_shift_of_all_cells_V": {"mean": -0.143, "standard_error": 0.076, "cells": 127, "mean_from_the_stack_with_no_layer": 0.118}, "r2SCAN": {"vacuum_step_hafnia_less_silica_eV": -1.943, "slab_gap_eV": 3.148, "highest_filled_state_shares": {"O": 0.96, "Si": 0.03, "Hf": 0.0, "In": 0.01, "Ge": 0.0}, "lowest_empty_state_shares": {"O": 0.56, "Si": 0.03, "Hf": 0.06, "In": 0.32, "Ge": 0.02}, "threshold_shift_V": 0.383, "largest_force_left_eV_per_angstrom": 0.23, "dopants": {"Ge": {"effective_coordination_number": 3.98, "oxygen_bond_angstrom": 1.75, "share_of_its_oxygens_on_Si": 0.62, "share_of_its_oxygens_on_Hf": 0.38}, "In": {"effective_coordination_number": 4.8, "oxygen_bond_angstrom": 2.116, "share_of_its_oxygens_on_Si": 0.4, "share_of_its_oxygens_on_Hf": 0.64}}, "Si_O_Si_bridges": 41, "oxygens_on_one_Si": 14, "O_O_bonds": 0}, "structure_from_the_learned_potentials": {"cell_angstrom": [10.5, 10.5, 29.0], "elements": "O O Si O O O O Si Si O O Si O O O Si O O Si Si Si O O Si O O O Si O O Si Si O O O O O Si Si O O O Si Si O O Si O O Si O O O O O O O O O Si O Si Si O O O O Si Si O O Si O Hf O Hf O Hf Hf O O Hf Hf O O O O Hf O O O O O O O Hf O Hf O Hf O Hf O O Hf O O Hf O O O Hf O Hf O O O O O Hf O O O Hf O O O O Hf Hf O Hf Hf Hf O O O Hf O O O O O Hf O In Ge O In O O In O O O In O O In In Ge O O O O", "tags": "011101000101001110010010000011001100010010101110111010100001101011110111112211121121222211222112111112122111222222221111121112121221121222211222111111111111111111111", "positions_angstrom": [[2.293, 9.936, 7.2], [7.902, 0.643, 9.92], [5.7, 6.227, 16.058], [2.892, 5.805, 10.54], [10.026, 10.475, 7.405], [10.209, 5.569, 12.095], [7.614, 9.796, 6.096], [3.198, 8.731, 6.605], [0.568, 2.601, 8.673], [3.657, 1.176, 12.383], [9.346, 1.275, 5.308], [5.648, 8.923, 11.08], [1.461, 1.271, 8.68], [9.196, 4.045, 5.439], [5.921, 2.628, 12.404], [6.695, 6.534, 9.748], [5.626, 7.348, 14.937], [6.15, 9.936, 8.252], [1.002, 10.329, 8.099], [7.245, 2.144, 13.192], [3.392, 6.002, 7.481], [3.493, 7.612, 7.758], [7.739, 3.129, 14.455], [0.441, 7.893, 5.805], [5.853, 1.203, 6.29], [0.282, 7.858, 7.446], [1.754, 5.787, 7.548], [6.083, 5.442, 6.747], [8.21, 6.129, 10.292], [5.452, 10.477, 10.587], [0.398, 6.431, 8.257], [9.341, 2.633, 6.228], [5.556, 5.857, 10.692], [3.771, 3.401, 10.968], [2.081, 8.043, 5.533], [0.166, 2.857, 7.131], [4.703, 9.292, 6.123], [3.018, 4.336, 9.835], [6.062, 10.117, 6.635], [10.09, 9.16, 5.224], [3.869, 3.339, 13.782], [6.029, 2.026, 8.751], [4.162, 6.49, 11.31], [9.2, 10.286, 6.0], [0.855, 9.421, 9.481], [1.586, 3.705, 9.36], [0.33, 9.381, 11.033], [9.614, 5.577, 7.661], [9.37, 5.67, 14.479], [4.278, 2.643, 12.342], [9.806, 2.446, 9.72], [6.267, 6.156, 8.19], [4.05, 6.12, 12.845], [4.55, 5.86, 6.28], [10.104, 0.313, 11.303], [10.116, 6.56, 5.293], [7.469, 5.895, 5.974], [5.995, 3.833, 6.751], [8.076, 2.392, 7.208], [6.378, 0.559, 9.402], [4.219, 8.117, 11.09], [9.087, 5.544, 6.084], [9.063, 1.406, 10.742], [3.85, 4.76, 8.451], [1.46, 9.205, 12.174], [9.744, 8.158, 11.279], [6.605, 8.127, 10.018], [0.174, 5.082, 13.57], [6.465, 2.39, 7.233], [8.422, 2.094, 12.083], [0.323, 6.421, 9.814], [9.656, 6.576, 10.929], [6.273, 4.769, 20.138], [7.916, 0.947, 19.642], [4.524, 0.584, 21.767], [8.016, 1.846, 23.346], [0.398, 3.516, 13.859], [1.168, 6.197, 19.766], [2.562, 3.59, 18.31], [6.262, 2.997, 23.775], [4.384, 4.494, 18.251], [6.304, 8.758, 18.15], [9.762, 4.432, 22.243], [9.866, 4.753, 20.121], [4.523, 5.834, 21.761], [9.769, 0.555, 23.72], [1.013, 0.589, 21.762], [4.518, 7.093, 23.343], [2.669, 10.064, 20.208], [6.15, 7.316, 19.837], [9.772, 8.247, 23.773], [8.019, 8.562, 21.96], [4.521, 8.561, 21.954], [5.398, 6.925, 17.51], [0.829, 2.37, 18.012], [4.517, 1.846, 23.346], [7.98, 2.29, 17.876], [4.58, 6.076, 19.595], [7.97, 7.684, 18.161], [7.62, 1.052, 16.176], [4.253, 9.845, 17.897], [1.014, 1.847, 23.344], [9.826, 9.999, 20.056], [1.013, 3.313, 21.953], [1.015, 7.097, 23.34], [6.016, 1.836, 19.496], [5.558, 2.65, 16.331], [9.645, 3.549, 18.485], [6.273, 0.556, 23.717], [4.516, 3.308, 21.951], [2.766, 5.804, 23.705], [9.769, 9.684, 22.246], [8.012, 5.839, 21.762], [2.765, 4.427, 22.24], [8.014, 3.312, 21.955], [1.008, 5.837, 21.76], [1.04, 5.114, 17.985], [2.601, 4.614, 20.124], [2.482, 7.604, 16.271], [9.687, 8.827, 18.242], [2.869, 7.134, 19.452], [2.766, 8.244, 23.771], [6.531, 9.768, 16.272], [4.397, 0.497, 19.647], [9.987, 7.295, 19.559], [6.267, 5.804, 23.719], [6.254, 9.892, 19.949], [6.266, 8.246, 23.776], [2.607, 9.546, 16.663], [6.272, 9.679, 22.248], [8.024, 0.589, 21.764], [0.999, 0.777, 19.591], [7.956, 6.235, 19.677], [6.265, 4.431, 22.245], [3.701, 9.254, 14.635], [9.764, 2.998, 23.773], [2.766, 0.555, 23.713], [8.018, 7.094, 23.347], [2.765, 2.996, 23.771], [8.029, 4.831, 18.314], [1.085, 9.978, 18.005], [1.018, 8.564, 21.949], [9.763, 5.805, 23.715], [2.769, 9.68, 22.246], [4.417, 5.265, 15.653], [3.405, 7.038, 14.45], [8.408, 4.494, 15.321], [6.35, 8.915, 12.506], [0.73, 6.301, 16.219], [6.945, 0.843, 14.149], [1.884, 0.507, 15.362], [0.641, 2.261, 15.575], [8.099, 10.241, 18.036], [9.654, 2.002, 19.846], [9.698, 3.917, 16.387], [5.845, 9.378, 14.356], [2.69, 3.218, 16.275], [10.273, 7.984, 16.623], [6.255, 3.552, 18.282], [2.464, 10.446, 13.375], [4.251, 3.492, 15.466], [1.394, 5.954, 14.287], [2.976, 1.891, 19.274], [7.016, 5.279, 16.023], [9.449, 1.04, 15.744]]}, "structure_after_r2SCAN": {"cell_angstrom": [10.5, 10.5, 29.0], "elements": "O O Si O O O O Si Si O O Si O O O Si O O Si Si Si O O Si O O O Si O O Si Si O O O O O Si Si O O O Si Si O O Si O O Si O O O O O O O O O Si O Si Si O O O O Si Si O O Si O Hf O Hf O Hf Hf O O Hf Hf O O O O Hf O O O O O O O Hf O Hf O Hf O Hf O O Hf O O Hf O O O Hf O Hf O O O O O Hf O O O Hf O O O O Hf Hf O Hf Hf Hf O O O Hf O O O O O Hf O In Ge O In O O In O O O In O O In In Ge O O O O", "tags": "011101000101001110010010000011001100010010101110111010100001101011110111112211121121222211222112111112122111222222221111121112121221121222211222111111111111111111111", "positions_angstrom": [[2.293, 9.936, 7.2], [7.879, 0.595, 9.932], [5.2, 6.675, 15.792], [2.774, 5.872, 10.428], [10.026, 10.475, 7.405], [9.976, 5.657, 12.007], [7.614, 9.796, 6.096], [3.198, 8.731, 6.605], [0.568, 2.601, 8.673], [3.615, 1.217, 12.441], [9.346, 1.275, 5.308], [5.497, 9.007, 11.02], [1.461, 1.271, 8.68], [9.196, 4.045, 5.439], [5.755, 2.761, 11.962], [6.577, 6.587, 9.744], [4.993, 7.861, 14.768], [6.15, 9.936, 8.252], [1.002, 10.329, 8.099], [7.015, 2.468, 12.928], [3.392, 6.002, 7.481], [3.493, 7.612, 7.758], [7.328, 3.769, 13.886], [0.441, 7.893, 5.805], [5.853, 1.203, 6.29], [0.282, 7.858, 7.446], [1.754, 5.787, 7.548], [6.083, 5.442, 6.747], [8.088, 6.18, 10.24], [5.336, 10.554, 10.517], [0.398, 6.431, 8.257], [9.341, 2.633, 6.228], [5.41, 5.949, 10.694], [3.518, 3.381, 10.858], [2.081, 8.043, 5.533], [0.166, 2.857, 7.131], [4.703, 9.292, 6.123], [2.909, 4.396, 9.76], [6.062, 10.117, 6.635], [10.09, 9.16, 5.224], [3.78, 3.533, 13.561], [6.029, 2.026, 8.751], [3.99, 6.611, 11.23], [9.2, 10.286, 6.0], [0.808, 9.454, 9.491], [1.479, 3.788, 9.295], [0.226, 9.42, 11.011], [9.614, 5.577, 7.661], [9.162, 6.019, 14.392], [4.148, 2.718, 12.19], [9.785, 2.435, 9.692], [6.267, 6.156, 8.19], [3.734, 6.359, 12.766], [4.55, 5.86, 6.28], [10.083, 0.398, 11.348], [10.116, 6.56, 5.293], [7.469, 5.895, 5.974], [5.995, 3.833, 6.751], [8.076, 2.392, 7.208], [6.357, 0.569, 9.389], [4.068, 8.22, 10.929], [9.087, 5.544, 6.084], [9.004, 1.443, 10.716], [3.85, 4.76, 8.451], [1.335, 9.236, 12.184], [9.585, 8.254, 11.206], [6.508, 8.177, 10.04], [-0.065, 5.307, 13.497], [6.465, 2.39, 7.233], [8.305, 2.19, 11.986], [0.246, 6.509, 9.806], [9.512, 6.673, 10.84], [5.683, 5.288, 19.868], [7.357, 1.42, 19.405], [3.888, 1.128, 21.488], [7.38, 2.39, 23.067], [0.121, 3.757, 13.815], [0.574, 6.664, 19.458], [1.988, 4.064, 17.986], [5.626, 3.541, 23.496], [3.807, 4.935, 18.029], [5.691, 9.232, 17.927], [9.126, 4.975, 21.964], [9.217, 5.296, 19.838], [3.887, 6.378, 21.482], [9.133, 1.099, 23.441], [0.377, 1.133, 21.483], [3.882, 7.637, 23.064], [2.05, 10.57, 19.94], [5.548, 7.823, 19.587], [9.136, 8.79, 23.494], [7.383, 9.106, 21.68], [3.885, 9.104, 21.675], [4.88, 7.306, 17.282], [0.238, 2.825, 17.687], [3.881, 2.39, 23.067], [7.42, 2.729, 17.759], [3.998, 6.58, 19.293], [7.379, 8.171, 17.888], [6.986, 1.47, 16.05], [3.668, 10.301, 17.676], [0.378, 2.39, 23.066], [9.174, 10.513, 19.765], [0.377, 3.857, 21.674], [0.379, 7.641, 23.06], [5.398, 2.315, 19.256], [5.304, 3.087, 16.101], [9.046, 4.019, 18.228], [5.637, 1.1, 23.438], [3.88, 3.852, 21.672], [2.13, 6.348, 23.426], [9.133, 10.227, 21.967], [7.376, 6.383, 21.483], [2.129, 4.971, 21.962], [7.378, 3.856, 21.676], [0.372, 6.381, 21.48], [0.42, 5.561, 17.658], [1.946, 5.082, 19.834], [1.95, 8.036, 16.043], [9.086, 9.337, 17.92], [2.27, 7.604, 19.143], [2.13, 8.788, 23.492], [5.87, 10.245, 16.049], [3.79, 1.0, 19.387], [9.435, 7.809, 19.212], [5.631, 6.348, 23.44], [5.634, 10.389, 19.717], [5.63, 8.79, 23.497], [2.056, 9.959, 16.434], [5.636, 10.223, 21.97], [7.388, 1.132, 21.485], [0.415, 1.269, 19.307], [7.386, 6.731, 19.375], [5.629, 4.975, 21.966], [3.176, 9.712, 14.507], [9.128, 3.542, 23.494], [2.13, 1.098, 23.434], [7.382, 7.638, 23.068], [2.129, 3.539, 23.492], [7.432, 5.317, 18.015], [0.496, 10.454, 17.745], [0.382, 9.107, 21.67], [9.127, 6.349, 23.436], [2.133, 10.223, 21.967], [4.02, 5.601, 15.424], [2.909, 7.519, 14.154], [7.916, 4.942, 15.025], [6.099, 9.072, 12.494], [0.184, 6.852, 15.926], [6.541, 1.306, 13.989], [1.285, 0.871, 15.124], [-0.005, 2.51, 15.469], [7.428, 10.689, 17.811], [9.12, 2.515, 19.618], [8.981, 4.128, 16.145], [5.28, 9.896, 14.091], [2.423, 3.471, 16.083], [9.691, 8.523, 16.292], [5.691, 4.026, 18.087], [1.979, 10.858, 13.199], [3.925, 3.847, 15.249], [1.119, 6.24, 14.146], [2.353, 2.38, 19.0], [6.629, 5.921, 15.624], [8.821, 1.328, 15.633]]}, "run_times": ["melt and quench of 2 cells with the learned potential PET-MAD, 64 runs (165 atoms): 2,403 to 6,592 s each on 4 vCPUs (AMD EPYC, Intel Xeon).", "r²SCAN relaxation, 128 runs (165 atoms): 144 to 1,420 s each on 16 vCPUs (AMD EPYC, Intel Xeon).", "HSE06 single point, 4 runs (165 atoms): 436 to 690 s each on 16 vCPUs (AMD EPYC, Intel Xeon)."]}